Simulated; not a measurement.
{"defect": "interstitial H", "place": "0.3 Å into the amorphous GeO₂ from interface 1, Ge(001) under GeO₂", "stack": "GeO₂ on Ge(001)", "series": ["interstitial H in a stack of GeO₂ on Ge(001), by its depth at interface 1, Ge(001) under GeO₂"], "model": "It repeats 18 Å of Ge and 11 Å of amorphous GeO₂, with no vacuum. In the plane the Ge has r²SCAN's lattice constant (a = 5.677 Å). The film is one small, fully bonded network of about 3.6 g/cm³, which stands in for the glass. The channel's atoms with one, two and three bonds to O number 4, 4 and 0 at interface 1, and 1, 4 and 3 at interface 2. The cell is one of 48 networks that were annealed by switching bonds under a model of springs, with six H atoms on chosen sorts of site. The learned potential PET-MAD relaxed the lowest, and r²SCAN chose among eight for a low energy, a clean gap, a small field in the channel and a usual density. The cell was aged until 47 anneals and pushes with PET-MAD proposed nothing that r²SCAN put 0.01 eV lower. r²SCAN then relaxed its atoms and its period. A real interface has many local structures, and this is only one.", "method": "Plane-wave PAW DFT in our DFT code, with waves that fade out about a cutoff of 510 eV and end at 561, the one k-point (¼, ¼, ¼) and 0.01 eV of Gaussian smearing. The meta-GGA r²SCAN and the screened hybrid HSE06 each relaxed all the atoms, at a fixed lattice. The learned potential PET-MAD, which knows no charge, relaxed 70 starts near this site and proposed 28 forms. Rough neutral single points, and then the relaxed states' orbitals, suggested which charges could be stable with the Fermi level between about -1.6 and 1.6 eV on HSE06's scale below. No charge past ±4 was tried, nor past ±2 in a cell that differs from the clean one only by an O atom or an added H. r²SCAN relaxed the likeliest forms, and some that were built by rule, with the charge +1, 0 or −1. In each charge that it held, it also relaxed any new form among the lowest two that another learned potential found from those forms and 32 or more distortions. That search had two rounds, whose starts and forms are counted together, repeats included. The second had more and other distortions, and handed up to twice as many forms to r²SCAN. HSE06 relaxed the lowest of them and further starts, with the charge +1, 0 or −1. Each charge's lowest state was then solved again, in every functional, with a free spin and a search for lower electronic states. A charge counts only if it stays at the defect. Its periodic images are removed by this study's own solution of Komsa and Pasquarello's model, with a Gaussian charge and a fitted dipole between layers of calculated permittivity, lined up at the far atoms. As a check, HSE06 relaxed each state again in a cell of twice the area, without that search. A layer's band edges are calculated apart, in the same functional on a k-mesh, and lined up by the potential at its inner atoms. They are the bulk material's, and lack a thin layer's confinement, though a monolayer's are those of the lone sheet. A crystal's have r²SCAN's shift from spin–orbit coupling, which nothing else has, and a glass's lie in the tails of its bands. No energy has vibrations or temperature.", "known_errors": "Against 10 measured levels of dangling bonds at Si and SiC under SiO₂, HSE06 was 0.58 eV off on average (28% of the gap). That failed our check, as it did no better between like cases than predicting no change. On Si its +1/0 levels were on average 0.31 eV too low (28%), and its 0/−1 levels 0.13 eV too high (12%). On SiC those of a C adatom over a second-layer C, which may not be the measured centre, were 2.01 eV too high (62%). Against 46 measured levels of main-group defects in bulk crystals, placed in the middle of such stacks' channels, HSE06 gave a value for 43, and was 0.13 eV off on average (7% of the gap). That missed our marks, but beat predicting no change between like cases. Against 24 measured levels of transition metals placed likewise, HSE06 was 0.18 eV off on average (13% of the gap). That passed our check. Against 9 measured levels in insulators, which are less surely assigned, HSE06 gave a value for 7, and was 0.54 eV off on average (8% of the insulator's calculated gap), mostly too low. That missed our marks, but beat predicting no change between like cases. Against 36 measured valence offsets at insulators, HSE06 was 0.73 eV off on average (36% of their size), mostly too low. That missed our marks, but beat predicting no change between like cases. HSE06's isotropic hyperfine couplings were a median of 22% from 9 measured ones. That missed our marks, but beat predicting no change between like cases. This stack's HSE06 barrier for holes from Ge into amorphous GeO₂, as a mean over its interfaces, is 0.64 eV (16%) under the median of 3 laboratories' measurements, which span 0.9 eV. A 4×4 k-mesh moved r²SCAN's formation energies of seven defects by up to 0.03 eV (about 1%) in a stack on Si that is 12 Å wide, and a Si vacancy's by 0.18 eV (about 5%) in one of 11 Å. The search for forms had one round unless the method says two, and it can miss a lower one, above all in a glass. After one round, a harder search put some charge over 0.1 eV lower in r²SCAN in 18 of 70 random defects, by 0.55 eV on average (19% of those formation energies) and up to 1.3. After two, a third round did so in 8 of 50 others, by 0.47 eV on average (23% of those formation energies) and up to 1.0. A state with fewer than two unpaired electrons had our DFT code's light search for lower electronic states, and its standard one lowered none of 180 such states. In 139 defects, VASP's r²SCAN levels on the same structures differed by 0.02 eV on average (0.8% of the first layer's HSE06 gap).", "notes": ["In HSE06 these atoms have left their sites in the clean stack, by up to 2.3 Å: in charge 0, Ge95; in charge −1, O181. The energies and levels of such a charge include that rearrangement.", "In HSE06's charge 0 the H is no atom or hydride, but still a proton on an anion, and each electron beyond charge +1 lies on the stack's own atoms beside it.", "A cell of twice the area moves HSE06's energy of charge 0 by +0.26 eV, so the values aren't converged to better than that.", "The defect may have further levels in its own layer's wider gap, since a charge whose orbital lies in the bands of Ge can't be kept on it here.", "At a level outside the gap of Ge, one of the two charges would in time give its carrier to those bands. It stays at the defect here, since this thin cell's gap is wider or its own atoms hold it."], "conventions": "Edges, levels and orbitals count from each functional's own valence edge of Ge, where that layer comes nearest to the defect. A formation energy has the Fermi level there, and exchanges atoms with H₂ molecules. Atoms keep their numbers in the clean stack. The near atoms' places count from the defect's centre, with z across the layers. Each is at its periodic image nearest that, so a bond may cross the cell's edge. An IAO charge is an atom's charge in our DFT code's intrinsic atomic orbitals. A distortion includes any shift of whole layers against each other, which so small a cell can exaggerate.", "band_edges_eV": {"HSE06": {"Ge": {"valence": 0.0, "conduction": 0.67}, "amorphous GeO₂": {"valence": -3.54, "conduction": 1.64}}, "HISS": {"Ge": {"valence": 0.0, "conduction": 0.93}, "amorphous GeO₂": {"valence": -4.05, "conduction": 2.24}}, "TASK": {"Ge": {"valence": 0.0, "conduction": 0.73}, "amorphous GeO₂": {"valence": -3.12, "conduction": 2.11}}, "r²SCAN": {"Ge": {"valence": 0.0, "conduction": 0.26}, "amorphous GeO₂": {"valence": -2.87, "conduction": 1.07}}, "G₀W₀ from HSE06, in the bulk crystal, on HSE06's scale, with no like correction to the defect's levels": {"known_error": "G₀W₀'s edges aren't shown to be better than the hybrids'.", "Ge": {"valence": -0.51, "conduction": 0.27}}}, "lowest held charges as the Fermi level rises through the gap of Ge": {"HSE06": ["+1", "−1"], "HISS": ["+1", "−1"], "TASK": ["+1", "−1"], "r²SCAN": ["+1", "−1"]}, "charge_transition_levels": [{"charges": "+1/0", "eV": {"HSE06": 1.2, "HISS": 1.89, "TASK": 1.61, "r²SCAN": 0.75}, "against Ge": {"over the conduction edge": ["HSE06", "HISS", "TASK", "r²SCAN"]}, "in_HSE06": {"both_charges_can_be_the_lowest": false, "mass_weighted_distortion_angstrom_root_u": 28.5, "note": "The two charges differ in their bonds, so the distortion and any relaxation energy include that rebonding, which may have a barrier.", "from the edges of Ge, eV": {"over_valence": 1.2, "under_conduction": -0.54}, "from the edges of amorphous GeO₂, eV": {"over_valence": 4.75, "under_conduction": 0.44}, "at the fixed atoms of charge 0": {"vertical_level_eV": -0.04, "relaxation_energy_eV": 1.24}, "eV in a cell of twice the area": 1.46}}, {"charges": "+1/−1", "eV": {"HSE06": 0.56, "HISS": 0.76, "TASK": 0.33, "r²SCAN": 0.26}, "against Ge": {"in the gap": ["HSE06", "HISS", "TASK", "r²SCAN"]}, "in_HSE06": {"both_charges_can_be_the_lowest": true, "mass_weighted_distortion_angstrom_root_u": 17.2, "note": "The two charges differ in their bonds, so the distortion and any relaxation energy include that rebonding, which may have a barrier.", "from the edges of Ge, eV": {"over_valence": 0.56, "under_conduction": 0.11}, "from the edges of amorphous GeO₂, eV": {"over_valence": 4.1, "under_conduction": 1.08}, "eV in a cell of twice the area": 0.59}}, {"charges": "0/−1", "eV": {"HSE06": -0.09, "HISS": -0.37, "TASK": -0.96, "r²SCAN": -0.23}, "against Ge": {"under the valence edge": ["HSE06", "HISS", "TASK", "r²SCAN"]}, "in_HSE06": {"both_charges_can_be_the_lowest": false, "mass_weighted_distortion_angstrom_root_u": 24.3, "note": "The two charges differ in their bonds, so the distortion and any relaxation energy include that rebonding, which may have a barrier.", "from the edges of Ge, eV": {"over_valence": -0.09, "under_conduction": 0.75}, "from the edges of amorphous GeO₂, eV": {"over_valence": 3.46, "under_conduction": 1.73}, "at the fixed atoms of charge 0": {"vertical_level_eV": 0.53, "relaxation_energy_eV": 0.62}, "eV in a cell of twice the area": -0.29}}], "U = E(q+1) + E(q−1) − 2E(q), in eV, by q": {"0": {"HSE06": -1.29, "HISS": -2.26, "TASK": -2.57, "r²SCAN": -0.98}}, "agreement_of_the_functionals": {"formation_energies_of_one_sign": "2 of 3"}, "run_times": ["r²SCAN relaxation in our DFT code, 25 runs (193 to 194 atoms): 119 to 1,210 s each on 16 vCPUs (AMD EPYC, AMD EPYC 9755, AMD EPYC 9R45, Intel Xeon, Intel Xeon 6975P-C, Intel Xeon Platinum 8488C).", "search of the defect's forms with the learned potential PET-MAD, 2 runs (194 atoms): 215 to 252 s each on 16 vCPUs (Intel Xeon).", "r²SCAN single point with a search for lower states in our DFT code, 5 runs (193 to 194 atoms): 159 to 785 s each on 16 vCPUs (AMD EPYC, AMD EPYC 9755, Intel Xeon).", "r²SCAN rough single points on the proposed forms in our DFT code, 6 runs (194 atoms): 56 to 780 s each on 16 vCPUs (AMD EPYC, Intel Xeon).", "relaxations with a learned potential, and not DFT, 6 runs (194 atoms): 6 to 15 s each on one shared H100.", "HSE06 relaxation in our DFT code, 7 runs (193 to 194 atoms): 282 to 996 s each on 32 vCPUs (AMD EPYC, Intel Xeon).", "HSE06 single point with a search for lower states in our DFT code (193 atoms): 48 s on one H200.", "HSE06 single point with a search for lower states in our DFT code, 3 runs (194 atoms): 1,936 to 2,490 s each on 32 vCPUs (Intel Xeon).", "HISS single point with a search for lower states in our DFT code, 3 runs (194 atoms): 58 to 60 s each on one H100.", "HISS single point with a search for lower states in our DFT code (193 atoms): 60 s on one H200.", "TASK single point with a search for lower states in our DFT code, 3 runs (194 atoms): 13 to 16 s each on one H100.", "TASK single point with a search for lower states in our DFT code (193 atoms): 150 s on 16 vCPUs (AMD EPYC).", "HSE06 single point with a search for lower states in our DFT code, 2 runs (194 atoms): 43 to 45 s each on one H100.", "r²SCAN relaxation in our DFT code (193 atoms): 14 s on one H100.", "HSE06 relaxation in our DFT code (386 atoms): 55 s on one H200.", "HSE06 relaxation in our DFT code, 3 runs (387 atoms): 51 to 118 s each on one H100."]}